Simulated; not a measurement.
{"film": "hydrogenated amorphous silicon, with 10% H", "guest": "Sc", "method": "Plane-wave PAW DFT in our DFT code, at Γ, in fixed periodic cells with one added atom of the guest. Many starts were proposed by a learned potential, and r²SCAN found every structure here, with a cutoff of 330 eV, coarse grids and a held total spin. Energies are single points at those structures, with a free spin and the program's search for lower electronic states, in r²SCAN, r²SCAN+rVV10 and PBEsol at 570 eV, and in HSE06 and DD-PBE0 at 510 eV. (The cutoffs are smooth, and the program's warnings quote their upper ends, 10% higher.) Another method may prefer another site, spin or path than r²SCAN's. DD-PBE0 is PBE0 with 1/ε∞ of exact exchange, here 0.09. A full shell with a wide gap was tested for a magnetic state only in r²SCAN. There is no spin–orbit coupling, and no thermal or zero-point term. A cell's highest filled and lowest empty Kohn–Sham levels are given where they lie at the guest, shifted for its images, which can put them outside the gap.", "cells": "The film is modelled by 6 periodic cells, with no surface, which were chosen from 20 for a low energy, a wide gap and few dangling bonds. First learned NEP potentials quenched them from the melt at a median rate of about 20 K/ps and a chosen density, with springs against gas molecules, and the learned PET-MAD-S 1.6 annealed those. r²SCAN, in an earlier build of our DFT code, then aged each by keeping whichever of over 100 local disturbances lowered it, and r²SCAN+rVV10 relaxed it to zero stress. This record uses 3 of them.", "check_against_measurements": "We found no measured energy of solution or charge level to check these against. Ten ions' bonds in silica, two silicate glasses and As₂Se₃ were a mean of 3.7% from those in X-ray absorption, and mostly too long, which missed our mark of 3%. The measured ions have compensating charges nearby, which these lack, and six are in a glass of another composition.", "known_errors": "Cells scatter by a median 0.14 eV, and in 10 trials another seed's first search moved the stablest energy by a mean of 0.15 eV (each about 6% of a typical one), and at worst by 0.65 eV. In cells four times as large, 9 energies at charge +1 moved by a mean of 0.02 eV (about 1%), 16 at +2 by 0.10 eV (2%), and 10 at higher charges by 0.25 eV (5%), and at worst by 0.53 eV. About a tenth of charged sites have a potential that is centred away from the guest, and can be further off. VASP's r²SCAN, at the same structures, differed from 21 energies of solution by a mean of 0.04 eV (1.5%). A search twice as hard found a site over 0.1 eV lower for 16 of 81 charges, and ended that much higher for 3. Real films have rarer and deeper sites, and other defects, than a few small cells do, and their density may differ.", "film_alone": {"atoms_in_a_cell": {"H": 12, "Si": 108}, "density_g_per_cm3": 2.16, "r²SCAN_permittivity_at_Γ_as_a_median_of_three_cells": {"static": 11.52, "optical": 11.04}, "gap_at_Γ_eV": {"r²SCAN": 1.27, "r²SCAN+rVV10": 1.26, "PBEsol": 1.04, "HSE06": 1.65, "DD-PBE0": 1.51}}, "definitions": "An energy of solution is that of moving one atom from its own crystal (hcp Sc, relaxed in each semilocal method on a dense mesh), or from the vacuum, to the lowest site found in a cell. Any electrons go to or from the middle of that method's gap. A real contact sets another Fermi level, and each eV higher adds the charge × 1 eV, so a negative energy needn't mean that the metal dissolves. A charge is the whole cell's, and needn't be the guest's oxidation state. Its images are corrected by Kumagai and Oba's scheme. Charges from 0 to +3 were tried. A learned potential relaxed over 100 starts in a cell, in its voids and its bonds, and at each charge r²SCAN relaxed the lowest few and some others. The guest replaces no atom, so a slow reaction with the film could end lower. A charge has values only if r²SCAN leaves no loose electron, hole or spin in the film in at least half of the cells, though the film's own bonds may take up or give a pair of electrons. A level under 0 or over the gap lies in a band. Two of the film's atoms count as bonded up to 0.33 Å over their covalent radii's sum, unless both are Si, Ge, B or P and they share two or more N, O or C neighbours. A bond is listed as broken or made only if their distance also changes by over 0.5 Å, and a metal's contacts with metals, Si or Ge aren't listed.", "stablest_charge_at_mid-gap": {"r²SCAN": "+1", "r²SCAN+rVV10": "+1", "PBEsol": "+1", "HSE06": "+1", "DD-PBE0": "+1"}, "its_mean_energy_of_solution_eV": {"from_its_crystal": {"r²SCAN": -1.08, "r²SCAN+rVV10": -1.2, "PBEsol": -1.2}, "from_the_free_atom": {"r²SCAN": -5.09, "r²SCAN+rVV10": -5.39, "PBEsol": -5.74, "HSE06": -4.6, "DD-PBE0": -4.89}}, "references'_moments_μB": {"the_free_atom": 1.0, "an_atom_of_its_crystal": {"r²SCAN": 0.7, "r²SCAN+rVV10": 0.7, "PBEsol": 0.0}}, "mean_charge_levels_over_the_valence_edge_eV": {"r²SCAN": {"+3/+1": -0.04, "+1/0": 0.82}, "r²SCAN+rVV10": {"+3/+1": -0.03, "+1/0": 0.8}, "PBEsol": {"+3/+1": -0.09, "+1/0": 0.82}, "HSE06": {"+3/+1": 0.13, "+1/0": 1.08}, "DD-PBE0": {"+3/+1": 0.1, "+1/0": 1.02}}, "methods_agree_on": {"the_stablest_charge": true, "the_sign_from_its_crystal": true, "the_sign_from_the_free_atom": true}, "by_charge": {"0": {"mean_from_its_crystal_eV": {"r²SCAN": -0.9, "r²SCAN+rVV10": -1.03, "PBEsol": -0.91}, "mean_from_the_free_atom_eV": {"r²SCAN": -4.91, "r²SCAN+rVV10": -5.22, "PBEsol": -5.44, "HSE06": -4.34, "DD-PBE0": -4.63}, "r²SCAN_lowest_sites": {"cell 1": {"from_its_crystal_eV": -1.37, "film's_bonds_changed": {"broken": {"Si–Si": 3}, "made": {"Si–Si": 1}}, "neighbours_Å": "Si 2.64, Si 2.70, Si 2.74, Si 2.83, Si 2.97, Si 3.03, Si 3.13, Si 3.18", "cell's_moment_μB": 1.0, "guest's_Hirshfeld_moment_μB": 0.01, "atoms_within_3.6_Å_of_the_guest_xyz": "Si -1.99 -1.17 1.28; Si -0.66 -0.99 -2.42; Si -0.25 2.05 1.81; Si 1.86 0.94 1.91; Si 1.01 -1.26 2.49; Si 1.12 -2.33 -1.59; Si 2.98 0.90 -0.30; Si 1.16 -2.87 0.72; Si -3.26 0.58 0.15"}, "cell 2": {"from_its_crystal_eV": -0.34, "film's_bonds_changed": {"broken": {"Si–Si": 1}}, "neighbours_Å": "Si 2.70, Si 2.73, Si 2.75, Si 2.76, Si 2.81, Si 2.94, Si 2.96, Si 3.09, Si 3.39", "cell's_moment_μB": 1.0, "guest's_Hirshfeld_moment_μB": 0.31, "highest_filled_level": {"over_the_film's_valence_edge_eV": 0.68, "share_on_the_guest": 0.24}, "atoms_within_3.6_Å_of_the_guest_xyz": "Si -2.31 0.49 1.32; Si -0.27 -0.21 2.71; Si 2.35 -1.36 -0.45; Si 0.25 2.74 0.28; Si 2.66 0.88 -0.12; Si 0.63 -2.03 -2.03; Si 1.51 -1.75 1.85; Si -2.52 -1.74 0.41; Si -1.09 -3.08 -0.90"}, "cell 3": {"from_its_crystal_eV": -1.0, "film's_bonds_changed": {"broken": {"Si–H": 1, "Si–Si": 6}, "made": {"Si–H": 1, "Si–Si": 5}}, "neighbours_Å": "H 2.19, Si 2.57, Si 2.68, Si 2.95, Si 2.98, Si 3.08", "cell's_moment_μB": 1.0, "guest's_Hirshfeld_moment_μB": 0.35, "highest_filled_level": {"over_the_film's_valence_edge_eV": 0.61, "share_on_the_guest": 0.26}, "atoms_within_3.6_Å_of_the_guest_xyz": "H -2.18 -0.23 -0.01; Si 1.40 -1.96 -0.90; Si -2.16 0.32 -1.49; Si 0.29 1.95 1.82; Si -0.22 -0.39 2.92; Si 0.92 2.80 -0.46; Si 1.32 -0.37 -2.76; Si 3.23 -1.06 0.38; Si 0.74 1.96 -2.73"}}}, "+1": {"mean_from_its_crystal_eV": {"r²SCAN": -1.08, "r²SCAN+rVV10": -1.2, "PBEsol": -1.2}, "mean_from_the_free_atom_eV": {"r²SCAN": -5.09, "r²SCAN+rVV10": -5.39, "PBEsol": -5.74, "HSE06": -4.6, "DD-PBE0": -4.89}, "r²SCAN_lowest_sites": {"cell 1": {"from_its_crystal_eV": -1.38, "charge_correction_in_that_eV": 0.15, "film's_bonds_changed": {"broken": {"Si–Si": 2}, "made": {"Si–Si": 1}}, "neighbours_Å": "Si 2.65, Si 2.73, Si 2.78, Si 2.78, Si 2.93, Si 3.00, Si 3.07, Si 3.16", "cell's_moment_μB": 0, "atoms_within_3.6_Å_of_the_guest_xyz": "Si -2.03 -1.14 1.27; Si -0.32 2.04 1.79; Si 1.80 0.94 1.89; Si -0.82 -0.98 -2.46; Si 0.93 -1.27 2.47; Si 0.97 -2.35 -1.59; Si 2.92 0.90 -0.31; Si 1.08 -2.88 0.72; Si -3.31 0.63 0.21; Si 2.93 -1.01 -1.77"}, "cell 2": {"from_its_crystal_eV": -0.51, "charge_correction_in_that_eV": 0.16, "film's_bonds_changed": {"broken": {"Si–Si": 1}}, "neighbours_Å": "Si 2.50, Si 2.62, Si 2.76, Si 2.78, Si 2.81, Si 2.82, Si 2.96, Si 3.09, Si 3.26", "cell's_moment_μB": 0, "highest_filled_level": {"over_the_film's_valence_edge_eV": 0.01, "share_on_the_guest": 0.14}, "atoms_within_3.6_Å_of_the_guest_xyz": "Si -0.55 2.13 1.20; Si 2.04 0.56 1.55; Si -2.13 0.36 1.71; Si 2.25 1.47 -0.71; Si 1.51 -0.05 -2.38; Si -0.68 0.95 -2.56; Si -0.76 -1.55 2.41; Si -1.24 2.65 -1.01; Si -3.23 -0.13 -0.42; Si -2.24 -0.72 -2.52"}, "cell 3": {"from_its_crystal_eV": -1.35, "charge_correction_in_that_eV": 0.16, "film's_bonds_changed": {"broken": {"Si–Si": 2}, "made": {"Si–Si": 1}}, "neighbours_Å": "H 2.00, Si 2.55, Si 2.85, Si 2.85, Si 2.92, Si 3.24", "cell's_moment_μB": 0, "atoms_within_3.6_Å_of_the_guest_xyz": "H -1.12 0.44 -1.60; Si 1.39 -2.03 -0.67; Si -2.48 0.00 -0.89; Si 0.27 1.85 2.15; Si 0.83 2.72 -0.16; Si 1.34 -0.44 -2.56; Si -0.23 -0.35 3.22; Si 0.72 1.92 -2.52; Si 3.21 -1.17 0.62"}}}, "+3": {"mean_from_its_crystal_eV": {"r²SCAN": 0.27, "r²SCAN+rVV10": 0.12, "PBEsol": 0.02}, "mean_from_the_free_atom_eV": {"r²SCAN": -3.74, "r²SCAN+rVV10": -4.07, "PBEsol": -4.51, "HSE06": -3.22, "DD-PBE0": -3.57}, "r²SCAN_lowest_sites": {"cell 1": {"from_its_crystal_eV": 0.19, "charge_correction_in_that_eV": 1.17, "film's_bonds_changed": "none", "neighbours_Å": "Si 2.63, Si 2.65, Si 2.75, Si 2.80, Si 2.86, Si 2.98, Si 3.00, Si 3.06, Si 3.11, Si 3.12", "cell's_moment_μB": 0, "atoms_within_3.6_Å_of_the_guest_xyz": "Si -1.80 -1.91 0.14; Si 0.65 -0.12 -2.57; Si -0.61 2.68 -0.08; Si 1.45 2.11 1.15; Si 2.02 -1.85 0.81; Si -0.92 -1.87 -2.14; Si 2.50 -0.96 -1.34; Si 2.02 0.07 2.29; Si -2.70 1.51 -0.30; Si -0.03 2.11 -2.29; Si 0.03 -3.15 1.01"}, "cell 2": {"from_its_crystal_eV": 0.32, "charge_correction_in_that_eV": 1.12, "film's_bonds_changed": {"broken": {"Si–Si": 1}, "made": {"Si–Si": 1}}, "neighbours_Å": "H 2.09, H 2.10, H 2.17, Si 2.62, Si 2.84, Si 2.85, Si 2.87, Si 2.92", "cell's_moment_μB": 0, "atoms_within_3.6_Å_of_the_guest_xyz": "H 0.63 0.64 1.89; H -1.59 -0.36 1.31; H 1.05 -1.79 0.65; Si 1.80 0.72 -1.76; Si -0.81 -1.95 -1.89; Si 0.58 2.68 -0.79; Si -2.45 -0.21 -1.49; Si -1.83 2.09 -0.92; Si 0.20 -2.92 0.03; Si -2.78 -1.12 0.68; H -1.49 1.21 2.45; Si 1.72 -0.04 2.72; H 1.28 -1.46 2.77"}, "cell 3": {"charge_correction_in_that_eV": 1.13, "film's_bonds_changed": {"broken": {"Si–H": 1, "Si–Si": 6}, "made": {"Si–H": 1, "Si–Si": 6}}, "neighbours_Å": "H 2.05, Si 2.51, Si 2.78, Si 2.82, Si 2.84, Si 3.13, Si 3.29", "cell's_moment_μB": 0, "atoms_within_3.6_Å_of_the_guest_xyz": "H -2.02 -0.33 0.19; Si 1.24 -2.08 -0.66; Si 0.73 2.68 -0.11; Si 0.01 1.79 2.17; Si 1.13 -0.47 -2.56; Si 0.54 1.88 -2.45; Si -3.13 -0.03 -0.84; Si 3.02 -1.05 0.65; Si -0.38 -0.43 3.24"}}}}, "charges_with_no_value": {"+2": "In r²SCAN an electron lies in the film, away from the guest, in most or all of the cells."}, "doubts": ["Some of these results are doubtful; see the notes after them."], "notes_on_the_results": {"doubts": ["At charge 0 in cell 1, in r²SCAN, r²SCAN+rVV10, PBEsol, HSE06 and DD-PBE0, much of the spin lies in the film, away from the guest.", "At charge 0 in cell 3, the film ends 1.17 eV lower in r²SCAN once the guest is taken out again, and that gain isn't counted.", "At charge +1 in cell 3, a site that was lower only by the film's own settling was passed over.", "At charge +3 in cell 3, the film ends 1.17 eV lower in r²SCAN once the guest is taken out again, and that gain isn't counted."]}, "run_times": ["the guest's starting places, by geometry alone, 3 runs: 9 to 18 s each on 4 vCPUs (AMD EPYC 9755).", "relaxations with a learned potential, and not DFT, 24 runs (121 atoms): 3 to 16 s each on one shared H100.", "relaxations at each charge, in r²SCAN at the searches' cutoff, in our DFT code, 3 runs (121 atoms): 137 to 196 s each on one H100.", "single points in r²SCAN, then r²SCAN+rVV10, then PBEsol, with the search for lower states, in our DFT code, 15 runs (120 to 121 atoms): 88 to 532 s each on 8 vCPUs (AMD EPYC, AMD EPYC 9755).", "single points in HSE06, then DD-PBE0, with the search for lower states, in our DFT code, 3 runs (120 atoms): 24 to 35 s each on one H200.", "relaxations of the film with the guest taken out, in r²SCAN at the searches' cutoff, in our DFT code, 8 runs (120 atoms): 140 to 2,378 s each on 4 vCPUs (AMD EPYC 9755).", "single points in r²SCAN, with the search for lower states, in our DFT code, 8 runs (120 atoms): 61 to 473 s each on 8 vCPUs (AMD EPYC 9755).", "single points in HSE06, then DD-PBE0, with the search for lower states, in our DFT code, 12 runs (121 atoms): 27 to 67 s each on one H100.", "relaxations at each charge, in r²SCAN at the searches' cutoff, in our DFT code (121 atoms): 3,991 s on 4 vCPUs (AMD EPYC 9755).", "the free atom in r²SCAN, in our DFT code (1 atoms): 70 s on 8 vCPUs (AMD EPYC).", "the free atom in r²SCAN+rVV10, in our DFT code (1 atoms): 98 s on 8 vCPUs (AMD EPYC).", "the free atom in PBEsol, in our DFT code (1 atoms): 54 s on 8 vCPUs (AMD EPYC).", "the free atom in HSE06, in our DFT code (1 atoms): 101 s on 8 vCPUs (AMD EPYC).", "the free atom in DD-PBE0, in our DFT code (1 atoms): 140 s on 8 vCPUs (AMD EPYC 9755).", "the guest's own crystal, relaxed in r²SCAN, in our DFT code (2 atoms): 36 s on 8 vCPUs (AMD EPYC).", "the guest's own crystal, relaxed in r²SCAN+rVV10, in our DFT code (2 atoms): 35 s on 8 vCPUs (AMD EPYC).", "the guest's own crystal, relaxed in PBEsol, in our DFT code (2 atoms): 18 s on 8 vCPUs (AMD EPYC)."]}